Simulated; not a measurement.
{"what": "The least recoil energy that knocks S off a surface, as in sputtering and in the ion step of plasma atomic layer etching", "surface": "bare Cu(111), then modified (added S: 3 in the cell, or 4.6 per nm²)", "kick": "It's given to the S atom, along the outward normal.", "series": "Other records change the material, its ending, the modifier, its coverage, the kicked atoms or the angle.", "method": "Born–Oppenheimer molecular dynamics in plane-wave PAW DFT, with r²SCAN in VASP, a cutoff of 400 eV and no dipole correction. It has a shifted 2×2 mesh, Gaussian smearing of 0.2 eV, whose free energy it follows, and the PAW files Cu and S.", "search": "The kicked atoms are given one common velocity, and the rest start still, at 0 K. Velocity Verlet moves them on VASP's forces, with no thermostat and a time step that keeps each move under about 0.1 Å. As bonds stretch, the electrons are solved again from spin-polarised starts, and a lower state is taken. A trial near the threshold then goes back to about where that state became the lower. The energy that it still gains is added to the outward motion of the kicked atoms and their ligands. A trial ends once the leading atom has turned back, or has come clear, with whatever it carries, by 2.5 Å more than the covalent radii's sum and at least 4 Å, or by 0.8 Å less once it's over the whole slab and pulled by under 0.2 eV/Å. One that does neither in 1.6 ps or 700 steps, or that nears the slab's next image, counts as not leaving. One that is clear counts as leaving if it has energy to spare. That is its kinetic energy along the normal, less the binding that remains and the numerical drift of the total energy, of which a hot molecule, or one with atoms that weren't kicked, is charged only its rise's share. The binding comes from the slab and the fragment calculated apart, each neutral and as it stands. Kicks are tried until one that takes it off and one that doesn't lie within 6%. That assumes that a stronger kick never does less, which can fail where the atom runs into others or can take them with it. Where that seemed likely, a weaker kick was tried too.", "limits": "This is one site and one direction, and counts only the first flight. What leaves is taken to be neutral, and the electrons stay in their lowest state that was found. Their total spin is free to change, which a real flight may be too quick for, and would then cost more. There are no vibrations, which would spread the threshold, and no spin–orbit coupling, which would lower it for a heavy open-shell atom. It isn't the ion energy at which sputtering begins, since an ion passes on only part of its energy, and that has to be turned outwards.", "check_against_measurements": "Three thresholds in r²SCAN were checked against electron-beam damage. A threshold's largest part is the energy to free an atom, which was checked by 24 elements' cohesive energies, without zero-point or spin–orbit terms. In r²SCAN those are a mean of 0.36 eV (6%) off, and the differences between elements 0.51 eV (25%), of which 94% have the right sign. The three thresholds meet the marks that were set beforehand, but those differences miss theirs, of 20%, so a comparison between elemental solids is rough. Its bonds to other elements weren't checked.", "slab": "Cu₆₀S₃, over 66 Å². The slab was cut from the bulk crystal, with 5 atomic layers. The lowest 2 are held at the bulk's places. The modified layer is the lowest, in r²SCAN+rVV10 in our DFT code, of those that learned potentials proposed after 7,680 trial structures. A plasma leaves a layer that is less ordered, and often thicker. Its lattice is r²SCAN+rVV10's, from our DFT code. Its free atoms were relaxed in r²SCAN in VASP, to a largest force of 0.03 eV/Å.", "threshold_in_r²SCAN": {"eV": 4.81, "between_eV": [4.681, 4.938], "found": "as the middle of those two kicks, to within 2.7%", "the_S_leaves_just_above_it_as": "S", "ratio_to_the_frozen_removal_energy": 1.06}, "the_kicked_atoms": {"about": "In r²SCAN, before the kick. Bonds are judged by distance, up to 1.25 times the covalent radii's sum, but none is counted between a compound's cations, and only one for an H on a non-metal. Bader's charges scatter by about 0.1 e between like atoms.", "kicked_mass_Da": 32.1, "depth_of_the_S_under_the_highest_atom_Å": 0.0, "bonds_to_the_rest_Å": {"S–Cu": [2.19, 2.19, 2.2]}, "Bader_charges_e": {"the_kicked_S": -0.55, "mean_of_the_atoms_that_hold_it": {"Cu": 0.13}}}, "frozen_removal_energy": {"about": "The energy to take the kicked atoms far away with every atom frozen, theirs and the slab's, as single points on the r²SCAN structure. The slab and the free atoms are each neutral, and each the lowest that a few starting spins led to. The other methods start from r²SCAN's electronic states, and only rVV10 has long-range dispersion. Nothing relaxes, so it's more than a desorption energy.", "eV": {"r²SCAN": 4.54, "r²SCAN+rVV10": 4.75, "PBEsol": 4.96, "RPBE": 3.89}, "the_methods": "agree that it costs energy", "spread_eV": 1.07, "spread_%_of_r²SCAN's": 23.6, "moments_in_r²SCAN_μB": {"free S": 2, "the slab that is left": 0.0}}, "trials_in_r²SCAN": [{"kick_eV": 4.681, "outcome": "the S turned back", "after_fs": 133, "steps_calculated": 43, "highest_rise_Å": 2.07, "gained_by_changes_of_spin_state_eV": 0.01, "drift_of_the_total_energy_%_of_the_kick": -4.4}, {"kick_eV": 4.938, "outcome": "S leaves", "after_fs": 139, "steps_calculated": 44, "highest_rise_Å": 2.76, "kinetic_energy_along_the_normal_eV": 0.08, "binding_that_remains_eV": 0.12, "spare_eV": 0.1, "gained_by_changes_of_spin_state_eV": 0.01, "drift_of_the_total_energy_%_of_the_kick": -2.7}, {"kick_eV": 6.653, "outcome": "S leaves", "after_fs": 58, "steps_calculated": 39, "highest_rise_Å": 2.58, "kinetic_energy_along_the_normal_eV": 2.02, "binding_that_remains_eV": 0.14, "spare_eV": 1.96, "gained_by_changes_of_spin_state_eV": 0.05, "drift_of_the_total_energy_%_of_the_kick": -1.1}], "the_slowest_flight_that_left": {"about": "In r²SCAN, after the kick of 4.938 eV. The rise, the kinetic energy and the pull are along the normal, for the centre of mass of the kicked atoms with any ligands that hung on them, less any that have broken away. Their moment is that within the PAW spheres, which hold only part of it.", "columns": ["fs", "rise_Å", "kinetic_energy_eV", "the_cell's_potential_energy_eV", "pull_back_eV_per_Å", "moment_μB"], "rows": [[9.9, 0.52, 3.82, 1.08, 3.42, 0.0], [22.65, 1.04, 1.99, 2.8, 3.25, 0.0], [41.25, 1.56, 0.87, 3.81, 1.45, 0.83], [66.42, 2.03, 0.39, 4.32, 0.83, 0.92], [108.89, 2.53, 0.14, 4.53, 0.31, 1.04]], "hardest_pull_eV_per_Å": 3.59, "at_a_rise_of_Å": 0.69, "as_S_comes_clear": {"angle_from_the_normal_deg": 2, "kinetic_energy_of_its_sideways_motion_eV": 0.0, "kinetic_energy_of_the_slab_eV": 0.12, "largest_move_of_an_atom_of_the_slab_Å": 0.15}}, "least_energy_of_a_particle_that_could_give_the_kick": {"about": "By the kinematics of one elastic head-on collision, from the r²SCAN threshold. They hold only for one direct hit from behind the atom, as by an electron that has crossed a thin foil, and aren't thresholds for a plasma's ions.", "an_ion_eV": {"He": 12.2, "Ne": 5.07, "Ar": 4.87, "Kr": 6.01, "Xe": 7.62}, "an_electron_keV": 66.0}, "tests_of_the_method": {"The frozen removal energy in r²SCAN on a shifted 4×4 mesh": {"eV": 4.52, "difference_eV": -0.02, "difference_%": -0.4}}, "structure": {"about": "In Å, with atoms counted from 0.", "cell": [[8.721, 0.0, 0.0], [-4.36, 7.553, 0.0], [0.0, 0.0, 23.8]], "symbols": ["Cu", "Cu", "Cu", "Cu", "Cu", "Cu", "Cu", "Cu", "Cu", "Cu", "Cu", "Cu", "Cu", "Cu", "Cu", "Cu", "Cu", "Cu", "Cu", "Cu", "Cu", "Cu", "Cu", "Cu", "Cu", "Cu", "Cu", "Cu", "Cu", "Cu", "Cu", "Cu", "Cu", "Cu", "Cu", "Cu", "Cu", "Cu", "Cu", "Cu", "Cu", "Cu", "Cu", "Cu", "Cu", "Cu", "Cu", "Cu", "Cu", "Cu", "Cu", "Cu", "Cu", "Cu", "Cu", "Cu", "Cu", "Cu", "Cu", "Cu", "S", "S", "S"], "positions": [[-1.454, 2.518, 2.0], [-1.454, 5.035, 2.0], [-3.634, 6.294, 2.0], [0.727, 1.259, 2.0], [0.727, 3.776, 2.0], [2.907, 0.0, 2.0], [2.907, 2.518, 2.0], [2.907, 5.035, 2.0], [0.727, 6.294, 2.0], [5.087, 1.259, 2.0], [5.087, 3.776, 2.0], [7.267, 0.0, 2.0], [-0.727, 1.259, 4.056], [-0.727, 3.776, 4.056], [-2.907, 5.035, 4.056], [1.454, 0.0, 4.056], [1.454, 2.518, 4.056], [-0.727, 6.294, 4.056], [3.634, 1.259, 4.056], [3.634, 3.776, 4.056], [1.454, 5.035, 4.056], [5.814, 0.0, 4.056], [5.814, 2.518, 4.056], [3.634, 6.294, 4.056], [-0.005, -0.002, 6.133], [-0.001, 2.516, 6.141], [-2.18, 3.777, 6.13], [-2.18, 6.289, 6.133], [2.18, 1.259, 6.129], [-0.005, 5.033, 6.133], [4.36, -0.002, 6.141], [4.356, 2.515, 6.133], [2.181, 3.771, 6.133], [2.181, 6.294, 6.13], [6.541, 1.254, 6.133], [4.359, 5.033, 6.141], [-3.636, 6.289, 8.206], [0.72, 1.252, 8.2], [-1.456, 2.509, 8.2], [-1.46, 5.025, 8.241], [2.905, -0.009, 8.199], [0.724, 3.772, 8.206], [0.72, 6.288, 8.2], [5.084, 1.254, 8.206], [2.901, 2.507, 8.241], [2.905, 5.026, 8.199], [7.261, -0.01, 8.241], [5.081, 3.77, 8.2], [-2.887, 5.016, 10.299], [1.448, -0.01, 10.216], [-0.764, 1.195, 10.303], [-0.755, 3.785, 10.299], [-0.764, 6.23, 10.302], [1.474, 2.498, 10.298], [1.448, 5.025, 10.216], [5.834, -0.019, 10.299], [3.605, 1.267, 10.298], [3.597, 3.713, 10.303], [3.605, 6.302, 10.298], [5.808, 2.508, 10.216], [-0.014, 2.494, 11.912], [4.345, -0.023, 11.912], [-4.375, 5.012, 11.912]], "held_atoms": [0, 1, 2, 3, 4, 5, 6, 7, 8, 9, 10, 11, 12, 13, 14, 15, 16, 17, 18, 19, 20, 21, 22, 23], "kicked_atoms": [60], "direction_of_the_kick": [0, 0, 1], "moves_of_over_0.2_Å_by_the_end_of_the_trial_at_4.938_eV": {"S 60": [-0.01, -0.02, 2.76]}}, "run_times": ["r²SCAN relaxation in VASP (63 atoms): 2,298 s on 32 vCPUs (AMD EPYC).", "single point in VASP (r²SCAN), 6 runs (62 to 63 atoms): 281 to 1,141 s each on 32 vCPUs (AMD EPYC, Intel Xeon).", "single points of a free atom or molecule in VASP, in several spin states (r²SCAN) (1 atoms): 117 s on 16 vCPUs (AMD EPYC).", "a leg of a r²SCAN trajectory in VASP, 10 runs (63 atoms): 2,982 to 6,601 s each on 32 vCPUs (AMD EPYC, Intel Xeon).", "single points in VASP (r²SCAN, r²SCAN+rVV10, PBEsol, RPBE), 2 runs (62 to 63 atoms): 338 to 441 s each on 32 vCPUs (Intel Xeon).", "single points of a free atom or molecule in VASP, in several spin states (r²SCAN, r²SCAN+rVV10, PBEsol, RPBE) (1 atoms): 101 s on 16 vCPUs (AMD EPYC).", "r²SCAN single point in VASP, with Bader's charges by critic2 (63 atoms): 291 s on 32 vCPUs (AMD EPYC)."]}